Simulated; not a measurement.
{"material": "amorphous SiO₂/largely crystalline HfO₂ with an oxide layer of Hg, at 10.9×10¹⁴ cations/cm²", "family": "thinner and thicker dipole layers between amorphous silica and largely crystalline hafnia", "design": {"dopant": "Hg", "codopant": null, "share": 50, "cations": 12}, "added_cations_1e14_per_cm2": {"Hg": 10.88}, "method": "Learned potentials made this structure. NEP89 quenched the two films, and PET-MAD relaxed them, and then, with every mass set to 25 u, melted the middle of the stack at 5000 K, held it at 3200 K for 4.5 ps, cooled it to 1400 K in 9 ps and then to 100 K, and relaxed it. r²SCAN at 500 eV (PAW, Γ point, dipole correction) then relaxed it for up to 12 steps, towards 0.12 eV/Å. Atoms tagged 0 stayed where the potentials put them, and those tagged 2 moved as one body. The undoped stacks' and crystalline oxides' values were calculated beforehand in the DFT code, with the same PAW files. A threshold shift is the vacuum step of a blank, which is the same stack with a layer of HfO₂, less this stack's. The blank's layer has as many cations as this one. What HSE06 adds to the blank is taken from a blank with eight. No cell was tested for whether bonds still join the silica to the hafnia.", "check_against_measurements": "At this dose the method failed its check. With La, Al and Y, mean shifts from the blank were 0.37 V off, where predicting no shift gives 0.29, though the three came out in the measured order. From the stack with no layer, which wasn't the check's zero, they were 0.20 V off. The measured values were interpolated or scaled from other doses, and the other elements and quantities are unchecked at this one. No measured shift was compared for Hg.", "limits": "There is no silicon channel, gate metal or fixed charge, and the layer was put at the interface by hand. The potentials have no explicit long-range electrostatics. PET-MAD's energies favour large dipoles more than r²SCAN's do, so it probably exaggerates differences between layers. The slab's free faces can set its gap. The melt's height is fixed by an assumed volume for each oxide, which the added thickness mostly repeats.", "note": "This is one small glass. Its step scatters from glass to glass by 0.6 to 1.2 V, depending on the layer, so only the mean of many is a prediction. A state's shares are as the DFT code divides it among the atoms, and another division would give other shares.", "zero_of_the_shifts": "The blank only adds HfO₂ to HfO₂, which should shift nothing, yet its vacuum step lies 0.41 ± 0.05 V from that of the stack with no layer, for an unknown cause. So the zero of these shifts is unsure by about that much, and those from the blank were mostly more negative than the measured ones.", "r2SCAN": {"vacuum_step_hafnia_less_silica_eV": -0.305, "slab_gap_eV": 0.499, "highest_filled_state_shares": {"Si": 0.0, "O": 0.91, "Hf": 0.04, "Hg": 0.05}, "lowest_empty_state_shares": {"Si": 0.01, "O": 0.37, "Hf": 0.01, "Hg": 0.6}, "threshold_shift_V": -1.278, "largest_force_left_eV_per_angstrom": 0.914, "dopants": {"Hg": {"effective_coordination_number": 2.29, "oxygen_bond_angstrom": 2.148, "share_of_its_oxygens_on_Si": 0.38, "share_of_its_oxygens_on_Hf": 0.57}}, "Si_O_Si_bridges": 43, "oxygens_on_one_Si": 10, "O_O_bonds": 2}, "structure_from_the_learned_potentials": {"cell_angstrom": [10.5, 10.5, 30.0], "elements": "Si Si O O O O O Si O O Si O O O Si O O O Si O O Si Si O O O O Si O O O O Si O Si O Si O Si O O O O O Si O Si Si Si O O Si Si O O O O O O Si O O O O O Si O Si Si O Si O O O O Hf O Hf Hf Hf O O O O O O Hf Hf Hf O O O Hf Hf Hf O O O O O Hf O O O O Hf Hf O O Hf O Hf O O O Hf Hf O O O Hf Hf O O Hf O Hf Hf O Hf O Hf O O O O O O O O O O O O Hg O O Hg Hg Hg O O O Hg O Hg O O O Hg Hg O Hg O O Hg Hg Hg", "tags": "000111010100000011001001000110110001111011011111100000000101101100010110222122122112112112122112112122221111222212121212121111222122111111112222111111111111111111111111", "positions_angstrom": [[7.484, 8.54, 6.017], [7.099, 0.85, 6.006], [1.597, 6.34, 5.675], [1.976, 0.364, 11.686], [3.496, 6.687, 11.298], [8.036, 1.536, 13.068], [4.735, 9.194, 8.684], [0.853, 9.87, 12.255], [6.748, 2.186, 5.14], [9.562, 2.468, 11.094], [2.865, 2.581, 6.142], [6.34, 3.605, 7.25], [8.898, 7.745, 6.064], [1.711, 3.65, 5.706], [1.023, 4.974, 6.317], [5.766, 0.5, 6.906], [1.383, 8.293, 12.162], [9.946, 4.605, 9.597], [5.43, 6.338, 5.781], [4.28, 2.982, 5.502], [7.577, 3.89, 11.905], [6.027, 9.98, 8.156], [9.657, 0.68, 7.836], [1.457, 2.898, 9.997], [5.428, 6.012, 7.396], [2.886, 7.628, 7.632], [1.308, 4.886, 7.919], [3.61, 5.044, 11.418], [1.18, 6.438, 10.245], [9.919, 5.189, 6.125], [6.84, 0.397, 9.299], [9.222, 6.807, 13.088], [6.574, 5.019, 8.033], [10.076, 2.051, 8.63], [5.82, 3.424, 5.709], [10.018, 10.125, 11.348], [8.71, 2.862, 12.414], [3.548, 2.053, 12.95], [2.146, 7.512, 10.966], [6.456, 7.503, 5.351], [3.715, 1.741, 10.229], [8.829, 7.975, 10.661], [7.07, 8.876, 7.565], [0.493, 10.111, 13.803], [6.577, 4.932, 11.227], [6.502, 4.769, 9.611], [8.167, 7.445, 12.073], [3.459, 1.014, 11.682], [8.975, 9.53, 10.284], [3.097, 2.569, 7.742], [2.08, 8.963, 5.546], [1.762, 10.338, 6.376], [2.645, 7.499, 6.027], [8.332, 1.097, 7.026], [2.472, 10.2, 7.82], [7.482, 9.965, 5.206], [10.321, 6.966, 8.076], [2.504, 8.726, 9.976], [4.007, 6.961, 5.338], [0.448, 5.756, 9.01], [3.085, 5.087, 16.485], [2.395, 1.121, 5.622], [9.477, 9.916, 8.817], [3.483, 4.353, 9.924], [0.201, 0.15, 6.706], [9.241, 6.435, 6.954], [7.943, 5.784, 7.646], [10.374, 3.037, 9.849], [3.154, 8.936, 8.554], [7.013, 6.422, 11.603], [2.943, 2.901, 9.374], [5.884, 4.93, 5.053], [5.532, 4.168, 22.93], [5.535, 7.668, 22.924], [8.06, 0.675, 23.124], [0.125, 7.59, 20.782], [8.057, 7.673, 23.121], [4.276, 0.668, 24.508], [5.417, 0.747, 20.867], [9.526, 4.171, 24.52], [2.806, 7.665, 23.115], [9.175, 7.678, 19.077], [4.125, 9.351, 21.116], [0.285, 0.681, 22.926], [4.05, 5.905, 21.115], [1.319, 5.956, 21.29], [4.277, 4.166, 24.513], [7.928, 9.454, 19.604], [5.688, 0.988, 17.63], [5.566, 2.42, 24.887], [6.763, 0.693, 19.392], [0.282, 4.168, 22.936], [9.526, 7.671, 24.508], [5.682, 7.878, 17.457], [0.214, 4.187, 20.624], [3.126, 2.414, 24.942], [6.821, 9.485, 17.526], [6.828, 4.207, 19.396], [0.318, 9.423, 24.87], [6.68, 6.092, 17.445], [1.694, 9.419, 23.403], [0.284, 7.667, 22.926], [2.81, 0.671, 23.117], [3.127, 9.416, 24.928], [9.395, 9.399, 21.053], [0.051, 0.734, 20.72], [5.527, 4.134, 20.884], [2.528, 4.635, 12.547], [8.376, 5.926, 24.941], [9.529, 0.672, 24.511], [5.537, 0.678, 22.928], [1.69, 2.418, 23.416], [4.59, 10.36, 11.901], [5.565, 9.419, 24.875], [7.088, 2.117, 16.823], [6.942, 5.921, 23.413], [2.769, 2.367, 19.399], [8.057, 4.172, 23.133], [4.619, 0.108, 16.205], [3.127, 5.921, 24.939], [7.909, 5.914, 19.551], [6.944, 9.423, 23.412], [4.909, 7.624, 15.645], [1.464, 9.371, 21.219], [5.219, 7.622, 20.812], [4.196, 8.144, 18.797], [4.275, 7.666, 24.503], [1.69, 5.916, 23.415], [8.379, 9.422, 24.939], [2.776, 9.45, 19.636], [0.316, 5.923, 24.887], [6.942, 2.422, 23.418], [4.509, 5.637, 19.734], [6.59, 2.397, 21.4], [9.624, 2.458, 20.584], [1.556, 2.366, 21.239], [6.678, 5.961, 21.302], [9.366, 5.918, 20.95], [1.598, 0.67, 19.228], [6.711, 7.692, 19.436], [8.378, 2.421, 24.947], [5.566, 5.92, 24.88], [0.318, 2.418, 24.89], [2.806, 4.167, 23.13], [8.451, 3.223, 17.833], [4.344, 2.675, 17.872], [1.648, 3.967, 19.156], [2.18, 6.256, 17.914], [4.018, 1.079, 14.622], [10.131, 1.785, 14.787], [4.151, 0.506, 19.157], [5.124, 4.698, 11.885], [7.407, 8.728, 12.789], [6.081, 8.176, 14.181], [4.192, 2.578, 20.755], [10.024, 0.737, 17.082], [6.653, 9.455, 21.275], [9.731, 3.428, 13.538], [1.468, 7.831, 19.108], [10.145, 5.167, 15.431], [10.02, 8.223, 14.504], [7.343, 10.008, 10.348], [9.834, 7.891, 17.067], [9.478, 4.67, 18.822], [9.491, 0.127, 18.956], [5.334, 4.462, 17.346], [6.369, 0.669, 12.403], [2.754, 4.971, 14.509]]}, "structure_after_r2SCAN": {"cell_angstrom": [10.5, 10.5, 30.0], "elements": "Si Si O O O O O Si O O Si O O O Si O O O Si O O Si Si O O O O Si O O O O Si O Si O Si O Si O O O O O Si O Si Si Si O O Si Si O O O O O O Si O O O O O Si O Si Si O Si O O O O Hf O Hf Hf Hf O O O O O O Hf Hf Hf O O O Hf Hf Hf O O O O O Hf O O O O Hf Hf O O Hf O Hf O O O Hf Hf O O O Hf Hf O O Hf O Hf Hf O Hf O Hf O O O O O O O O O O O O Hg O O Hg Hg Hg O O O Hg O Hg O O O Hg Hg O Hg O O Hg Hg Hg", "tags": "000111010100000011001001000110110001111011011111100000000101101100010110222122122112112112122112112122221111222212121212121111222122111111112222111111111111111111111111", "positions_angstrom": [[7.484, 8.54, 6.017], [7.099, 0.85, 6.006], [1.597, 6.34, 5.675], [1.944, 0.349, 11.492], [3.485, 6.638, 11.353], [8.052, 1.319, 12.926], [4.735, 9.194, 8.684], [0.886, 9.86, 12.185], [6.748, 2.186, 5.14], [9.737, 2.494, 11.191], [2.865, 2.581, 6.142], [6.34, 3.605, 7.25], [8.898, 7.745, 6.064], [1.711, 3.65, 5.706], [1.023, 4.974, 6.317], [5.766, 0.5, 6.906], [1.367, 8.275, 12.131], [9.943, 4.59, 9.596], [5.43, 6.338, 5.781], [4.28, 2.982, 5.502], [7.482, 3.645, 11.811], [6.027, 9.98, 8.156], [9.657, 0.68, 7.836], [1.503, 2.923, 9.937], [5.428, 6.012, 7.396], [2.886, 7.628, 7.632], [1.308, 4.886, 7.919], [3.604, 4.992, 11.335], [1.185, 6.408, 10.242], [9.919, 5.189, 6.125], [6.805, 0.409, 9.301], [9.18, 6.898, 13.195], [6.574, 5.019, 8.033], [10.076, 2.051, 8.63], [5.82, 3.424, 5.709], [9.98, 10.089, 11.392], [8.656, 2.712, 12.377], [3.476, 1.834, 13.03], [2.157, 7.47, 10.965], [6.456, 7.503, 5.351], [3.762, 1.826, 10.248], [8.724, 7.981, 10.775], [7.07, 8.876, 7.565], [0.67, 10.129, 13.768], [6.542, 4.802, 11.213], [6.479, 4.761, 9.6], [8.045, 7.428, 12.17], [3.434, 0.989, 11.618], [8.948, 9.506, 10.3], [3.097, 2.569, 7.742], [2.08, 8.963, 5.546], [1.762, 10.338, 6.376], [2.645, 7.499, 6.027], [8.332, 1.097, 7.026], [2.472, 10.2, 7.82], [7.482, 9.965, 5.206], [10.321, 6.966, 8.076], [2.522, 8.674, 9.973], [4.007, 6.961, 5.338], [0.442, 5.746, 9.004], [2.82, 3.821, 16.154], [2.395, 1.121, 5.622], [9.477, 9.924, 8.846], [3.546, 4.409, 9.793], [0.201, 0.15, 6.706], [9.241, 6.435, 6.954], [7.943, 5.784, 7.646], [10.421, 3.036, 9.844], [3.154, 8.936, 8.554], [7.109, 6.211, 11.688], [2.991, 2.943, 9.341], [5.884, 4.93, 5.053], [5.064, 2.657, 22.494], [5.066, 6.158, 22.487], [7.591, -0.836, 22.688], [-0.371, 6.083, 20.395], [7.588, 6.162, 22.685], [3.807, -0.843, 24.071], [4.994, -0.754, 20.441], [9.057, 2.66, 24.083], [2.337, 6.154, 22.678], [8.7, 6.15, 18.662], [3.65, 7.829, 20.699], [-0.184, -0.83, 22.49], [3.615, 4.372, 20.714], [0.859, 4.461, 20.78], [3.808, 2.655, 24.077], [7.434, 7.931, 19.151], [5.218, -0.556, 17.194], [5.097, 0.909, 24.451], [6.35, -0.814, 18.952], [-0.187, 2.658, 22.5], [9.057, 6.161, 24.072], [5.166, 6.319, 17.003], [-0.263, 2.658, 20.212], [2.658, 0.903, 24.506], [6.226, 7.991, 17.06], [6.371, 2.738, 18.944], [-0.151, 7.912, 24.434], [6.203, 4.589, 16.923], [1.225, 7.908, 22.967], [-0.185, 6.156, 22.489], [2.341, -0.84, 22.681], [2.658, 7.905, 24.492], [8.894, 7.95, 20.589], [-0.4, -0.803, 20.293], [5.071, 2.625, 20.457], [2.456, 4.422, 12.293], [7.907, 4.416, 24.505], [9.06, -0.839, 24.075], [5.068, -0.832, 22.492], [1.221, 0.908, 22.98], [4.53, 10.284, 11.757], [5.097, 7.908, 24.439], [6.63, 0.602, 16.442], [6.473, 4.41, 22.976], [2.326, 0.832, 18.971], [7.589, 2.661, 22.697], [4.24, -1.147, 15.549], [2.659, 4.41, 24.503], [7.464, 4.448, 19.15], [6.476, 7.912, 22.975], [4.462, 6.435, 15.157], [0.975, 7.875, 20.791], [4.76, 6.11, 20.397], [3.67, 6.606, 18.358], [3.806, 6.155, 24.066], [1.221, 4.405, 22.979], [7.91, 7.911, 24.503], [2.323, 7.945, 19.23], [-0.152, 4.412, 24.451], [6.473, 0.911, 22.982], [4.01, 4.128, 19.308], [6.134, 0.896, 20.944], [9.165, 0.9, 20.024], [1.079, 0.873, 20.786], [6.214, 4.465, 20.851], [8.882, 4.405, 20.584], [1.148, -0.841, 18.786], [6.223, 6.188, 18.969], [7.909, 0.91, 24.51], [5.097, 4.409, 24.443], [-0.151, 0.907, 24.454], [2.338, 2.656, 22.694], [7.92, 1.72, 17.568], [3.858, 1.157, 17.43], [1.195, 2.445, 18.704], [1.788, 4.577, 17.879], [3.724, 0.367, 14.432], [9.646, 1.326, 14.866], [3.715, -1.017, 18.716], [5.09, 4.613, 11.876], [7.071, 8.521, 12.903], [5.621, 7.543, 14.011], [3.744, 1.066, 20.306], [9.572, -0.38, 16.756], [6.175, 7.923, 20.821], [9.452, 3.276, 13.716], [0.92, 6.422, 18.664], [9.765, 5.175, 14.733], [10.293, 8.262, 14.572], [7.348, 10.004, 10.356], [9.912, 6.757, 16.917], [9.044, 3.2, 18.44], [9.124, -1.568, 18.372], [4.9, 2.926, 16.899], [6.3, 0.48, 12.4], [2.656, 4.248, 14.254]]}, "run_times": ["melt and quench of 2 cells with the learned potential PET-MAD, 64 runs (168 atoms): 2,185 to 7,542 s each on 4 vCPUs (AMD EPYC, Intel Xeon).", "r²SCAN relaxation, 117 runs (168 atoms): 182 to 1,627 s each on 16 vCPUs (AMD EPYC, Intel Xeon).", "HSE06 single point, 3 runs (168 atoms): 560 to 1,955 s each on 16 vCPUs (AMD EPYC, Intel Xeon)."]}